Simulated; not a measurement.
{"formula": "CdS", "space_group": "P6_3mc", "property": "point defect", "of": {"defect": "Dy on Cd's site", "site": ["Cd", "2a", 0, 0, 0]}, "method": {"name": "r²SCAN+rVV10 supercell at one k-point, searched from several starting structures in PBEsol, corrected for its size, and set against HSE06's band edges, with the 4f electrons of Dy held in the core, as many as Dy³⁺ has", "program": "VASP 6.6.1, with our DFT code for the band edges and the permittivity, and pydefect 0.10.1 for the correction", "known_error": "This sort of defect wasn't checked systematically, but donors' levels deeper than 0.1 eV were 0.4 eV from measured ones on average, and anion vacancies' 0.6 eV; any level at which the 4f shell of Dy gains or loses an electron is missing, and so is any charge that needs one; formation energies were 0.5 eV off for Schottky and Frenkel pairs, nearly all in halides, and a like calculation of neutral oxygen vacancies was 0.8 eV off."}, "notes": ["Charges from +1 to −1 were calculated, in a supercell of 56 atoms whose images lie 11.0 Å apart. There, at one mean-value k-point, away from Γ, VASP relaxed eleven defect structures with PBEsol, and then, with r²SCAN+rVV10, the best at each charge that the defect held. A relaxation stops, often at its first step in the second functional, once it is predicted to gain under 4 meV more in the first or 8 meV in the second, and that gain is counted. One that runs out of steps may have up to 50 meV left. The size correction (after Kumagai and Oba) uses a static permittivity of 8.7 to 9.0 by axis. Of two sites it is on the one that is lowest at a charge of +1, by 0.01 eV in PBEsol. Its other charges were started only there, and on another site its levels may differ.", "Only the nearest neighbours are listed, so longer bonds may be left out.", "The remaining notes are on the crystal's structure and ground state.", "A crystal with this formula and space group has been made, but this one began from another, predicted structure, and needn't have the same arrangement of atoms.", "The gap in r²SCAN+rVV10 is typically 20 to 30% too narrow, by our tests."], "caution": "Some of these results are doubtful; see the notes after them.", "values": {"host_band_gap_eV": 2.18, "stable_charges": [1, 0], "transition_levels": [{"charges": "+1/0", "above_valence_band_eV": 2.15, "below_conduction_band_eV": 0.03, "kind": "shallow donor"}], "formation_energy_with_fermi_level_at_valence_band_top_eV": {"+1": -0.78, "0": 1.38}, "formation_energy_with_fermi_level_in_mid_gap_eV": 0.31, "growth_for_these_energies": {"favours_the_defect": "most", "chemical_potentials_from_elements_at_0_K_eV": {"Dy": -3.75, "Cd": 0.0}, "in_equilibrium_with": ["elemental Cd", "solid Dy₂S₃ from the Materials Project"]}}, "structure": {"cell": {"a": 4.141, "c": 13.489}, "sites": [["Cd", "2a", 0, 0, 0], ["Cd", "2b", "1/3", "2/3", 0.2502], ["S", "2a", 0, 0, 0.188], ["S", "2b", "1/3", "2/3", 0.4382]], "relaxed_in": "r²SCAN+rVV10", "starting_structure": "a calculated one from the Alexandria database"}, "ground_state": {"method": "r²SCAN+rVV10", "program": "our DFT code", "energy_above_hull_meV_per_atom": 0, "magnetic_order": "none"}, "notes_on_the_results": {"notes": ["Aligned by the mean electrostatic potential, HSE06's valence-band top lies 0.37 eV below r²SCAN+rVV10's, and its conduction-band bottom 0.26 eV above r²SCAN+rVV10's, whose gap is 1.55 eV with the supercell's settings. Unless it is said below, a deep level stays put while those edges move, so its depth changes by that edge's shift.", "The level (+1/0) is shallow: no deeper state of its electron was found by a search that began in PBEsol, and a hydrogen-like model with a calculated band mass of 0.16 free-electron masses binds it by roughly 0.029 eV.", "At a charge of +1, it has 4 S at 2.60 Å, where Cd had 4 S at 2.53 Å.", "The 4f electrons of Dy are held in the core, so any band edge, level or trapping that they would bring is left out. At a charge of −1 the extra electrons spread widely from each of the search's usual starting structures that settled in PBEsol, whose conduction band lies too low. So four distorted starting structures were relaxed again at a k-point where that band lies 0.94 eV higher. The lowest structure that kept those electrons localised gave no such state back at the usual k-point, with its atoms held. A DX centre isn't ruled out.", "With the Fermi level less than 0.78 eV above the valence-band top its energy is below zero, so it would form until it had pushed the Fermi level back."]}, "run_times": {"this_property": ["Our DFT code, r²SCAN single point, 2 runs (8 atoms): 5 s (72 k-points) and 13 s (243 k-points) on 4 vCPUs (AMD EPYC).", "Our DFT code, r²SCAN single point with band energies, 3 runs (8 atoms): from 8 s (72 k-points, bands at 46 k-points) to 10 s (147 k-points, bands at 4 k-points) on 4 vCPUs (AMD EPYC), summing to 27 s.", "Our DFT code, HSE06 single point (8 atoms, 72 k-points): 27 s on 16 vCPUs (AMD EPYC).", "Our DFT code, r²SCAN DFPT Γ-point phonons, permittivity and Born charges with their ground state (8 atoms, 98 k-points, 300-point k-mesh for the density and further k-points of its own for the field's response): 65 s on 16 vCPUs (AMD EPYC).", "pydefect, finite-size charge corrections, 11 runs: 2 to 3 s each on 4 vCPUs, summing to 26 s.", "Its runs, timed or not, include those on the perfect crystal, and any on an element, but not those behind its hull of competing phases."]}}